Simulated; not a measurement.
{"formula": "TiNbSi", "space_group": "P-62m", "property": "electric field gradients and quadrupole couplings", "method": {"name": "r²SCAN", "program": "dft", "known_error": "In our tests on 74 crystals, 83 quadrupole couplings of various elements lay typically 10% from the measured ones, and within 25% four times in five, though small ones can be far off."}, "notes": ["The gradients are for atoms at rest. Vzz is the tensor's principal value of largest size. A coupling is the size of eQVzz/h, for the isotope's tabulated quadrupole moment Q (Stone, IAEA, INDC(NDS)-0833, 2021). A site's number counts its element's sites in the structure's order."], "caution": "Some of these results are doubtful; see the notes after them.", "structure": {"cell": {"a": 6.799, "c": 3.561}, "sites": [["Ti", "3f", 0.253, 0, 0], ["Nb", "3g", 0.5861, 0, 0.5], ["Si", "1b", 0, 0, 0.5], ["Si", "2c", "1/3", "2/3", 0]], "relaxed_in": "r²SCAN", "starting_structure": "a calculated one from the Open Quantum Materials Database"}, "values": {"sites": {"Ti": {"Vzz_1e21_V_per_m2": -1.74, "asymmetry": 0.34, "isotope": "49Ti", "quadrupole_coupling_size_MHz": 10.4, "highest_NQR_line_MHz": 2.2}, "Nb": {"Vzz_1e21_V_per_m2": 2.95, "asymmetry": 0.82, "Vzz_axis": "at right angles to c", "isotope": "93Nb", "quadrupole_coupling_size_MHz": 22.9, "highest_NQR_line_MHz": 3.6}, "Si1": {"Vzz_1e21_V_per_m2": -2.49, "asymmetry": 0.0}, "Si2": {"Vzz_1e21_V_per_m2": 1.77, "asymmetry": 0.0}}}, "ground_state": {"method": "r²SCAN", "program": "dft", "energy_above_hull_meV_per_atom": 0, "magnetic_order": "none"}, "notes_on_the_results": {"notes": ["By Löwdin's projections, Nb's d orbitals hold 4.48 electrons, and dxy + dx²−y² − (dxz + dyz)/2 − dz² is +0.13, with z along the axis of Vzz. These counts move charge from anions to cations, so they compare only between sites with like neighbours, and to about 0.03 electron. A positive imbalance makes Vzz more positive, but uneven p orbitals, which aren't counted, often outweigh it.", "At Ti, Si1 and Si2, a coarser mesh of k-points may change the gradient by up to a quarter, or by 0.04 × 10²¹ V/m² where it is small.", "Where the asymmetry is near 1, Vzz's sign and axis say little."]}, "run_times": {"this_property": ["r²SCAN single point with electric field gradients (9 atoms, 3,312 k-points): 9 s on 16 vCPUs (AMD EPYC).", "r²SCAN single point with electric field gradients (9 atoms, 1,800 k-points): 32 s on 4 vCPUs (AMD EPYC).", "r²SCAN single point (9 atoms, 896 k-points): 28 s on 4 vCPUs (AMD EPYC).", "Together these used 6.4 vCPU-minutes."]}}